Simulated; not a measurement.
{"formula": "CaMg5S6", "space_group": "C2/m", "property": "electronic permittivity and Born charges", "method": {"name": "HSE06 perturbation theory, with the ions held, on the structure from r²SCAN", "program": "dft", "known_error": "In our tests of HSE06 on 19 crystals without moments, the electronic permittivity was typically 2% from the measured one, and at worst 35% too low."}, "notes": ["The indices and the reflectance, at normal incidence, hold well below the gap and above the vibrations, and the polarisability is by Clausius and Mossotti's relation. A single permittivity is a mean over directions, and the single index and the reflectance follow from the mean electronic permittivity. The principal indices are listed lowest first, and the birefringence is their spread.", "Tensors have x along a and y in the plane of a and b, and a Born tensor is that of the atom at its site's listed position, with a row for each direction of the field. An element's sites are numbered in the structure's order.", "The structure's stability wasn't tested in HSE06.", "The remaining notes are on the crystal's structure and ground state.", "The gap in r²SCAN is typically 20 to 30% too narrow, by our tests."], "values": {"electronic_permittivity": 4.91, "refractive_index": 2.22, "principal_refractive_indices": [2.215, 2.217, 2.217], "birefringence": 0.002, "reflectance_below_the_gap": 0.143, "electronic_polarisability_Å3_per_formula_unit": 30.0, "electronic_permittivity_tensor": [[4.91, 0, 0], [0, 4.91, 0], [0, 0, 4.91]], "born_charges_e": [{"site": "Ca", "mean": 2.32, "tensor": [[2.32, 0, 0.01], [0, 2.34, 0], [0, 0, 2.3]]}, {"site": "Mg1", "mean": 2.34, "tensor": [[2.29, 0, 0], [0, 2.43, 0], [0, 0, 2.3]]}, {"site": "Mg2", "mean": 2.37, "tensor": [[2.34, 0, 0], [0, 2.33, 0], [0.01, 0, 2.43]]}, {"site": "Mg3", "mean": 2.34, "tensor": [[2.39, 0, 0], [0, 2.33, 0], [0, 0, 2.31]]}, {"site": "S1", "mean": -2.35, "tensor": [[-2.33, 0, -0.04], [0, -2.37, 0], [-0.05, 0, -2.36]]}, {"site": "S2", "mean": -2.34, "tensor": [[-2.36, 0.02, 0.02], [0.01, -2.34, 0.03], [0.02, 0.03, -2.34]]}]}, "structure": {"cell": {"a": 6.482, "b": 11.235, "c": 6.477, "beta": 109.46}, "sites": [["Ca", "2a", 0, 0, 0], ["Mg", "2d", 0, 0.5, 0.5], ["Mg", "4g", 0, 0.3324, 0], ["Mg", "4h", 0, 0.1666, 0.5], ["S", "4i", 0.2592, 0, 0.7395], ["S", "8j", 0.2408, 0.3267, 0.7446]], "relaxed_in": "r²SCAN", "starting_structure": "a calculated one from the Alexandria database"}, "ground_state": {"method": "r²SCAN", "program": "dft", "energy_above_hull_meV_per_atom": 22, "magnetic_order": "none"}, "run_times": {"this_property": ["HSE06 single point (12 atoms, 18 k-points): 9 s on 16 vCPUs (AMD EPYC).", "HSE06 DFPT permittivity and Born charges with their ground state (12 atoms, 18 k-points, further k-points of its own for the field's response): 3.4 min on 16 vCPUs (AMD EPYC).", "Together these used 56 vCPU-minutes."]}}